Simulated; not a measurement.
{"formula": "CuCo(PO4)2", "space_group": "P2_1/m", "property": "magnetic ground state among collinear orders", "method": {"name": "r²SCAN+U (U = 3 eV on Cu and 2.3 eV on Co)", "program": "dft", "known_error": "On oxides and halides with a U in our tests, it told rightly whether a magnet has a net moment or is an antiferromagnet in 158 of 184, missed measured ordered moments by 0.3 μB on average, and gave an order to 10 of 11 that really have none. Its competing phases and elements may have used one too. Put on one zero, their energies agreed within 0.13 meV per atom in nine of ten, but about one magnetic run in fifty ended in another state."}, "notes": ["The moments are spins alone, and a site's is that within a sphere whose radius is about 0.4 of its atom's shortest bond.", "A label such as O1 counts that element's sites, in the structure's order.", "In our tests on oxides, the gap in r²SCAN with a U missed measured ones by 0.5 eV on average, and was about as often too wide as too narrow."], "caution": "Some of these results are doubtful; see the notes after them.", "structure": {"cell": {"a": 4.887, "b": 5.86, "c": 10.012, "beta": 95.73}, "sites": [["Cu", "2e", 0.1437, 0.25, 0.1928], ["Co", "2e", 0.4409, 0.25, 0.7057], ["P", "2e", 0.6062, 0.25, 0.4006], ["P", "2e", 0.9515, 0.25, 0.8919], ["O", "2e", 0.2513, 0.25, 0.8732], ["O", "2e", 0.2891, 0.25, 0.366], ["O", "2e", 0.6565, 0.25, 0.5522], ["O", "2e", 0.9035, 0.25, 0.0413], ["O", "4f", 0.2255, 0.5557, 0.1814], ["O", "4f", 0.2712, 0.537, 0.6623]], "relaxed_in": "r²SCAN+U (U = 3 eV on Cu and 2.3 eV on Co)", "starting_structure": "a calculated one from the Alexandria database"}, "values": {"magnetic_order": "antiferromagnetic", "kind_of_order_is_decided_in_this_method": false, "net_moment_μB_per_formula_unit": 0.0, "site_moments_μB": {"Co": [2.99, -2.99], "O1": [0.06, -0.06], "O3": [0.08, -0.08], "O5": [0.03, -0.03], "O6": [0.13, -0.13]}, "list_of_orders": [{"order": "the ground state's order (spins opposed in all of the Co–Co pairs at 4.89 Å, half at 5.13 Å and half at 6.55 Å)", "energy_meV_per_magnetic_atom": -38}, {"order": "spins opposed in none of the Co–Co pairs at 4.89 Å, half at 5.13 Å and half at 6.55 Å", "energy_meV_per_magnetic_atom": -37}, {"order": "spins opposed in all of the Co–Co pairs at 4.89 Å, all at 5.13 Å and none at 6.55 Å", "energy_meV_per_magnetic_atom": -15.3}, {"order": "spins opposed in all of the Co–Co pairs at 4.89 Å, all at 5.13 Å and all at 6.55 Å", "energy_meV_per_magnetic_atom": -15.2}, {"order": "parallel spins", "energy_meV_per_magnetic_atom": 0}]}, "ground_state": {"method": "r²SCAN+U", "program": "dft", "energy_above_hull_meV_per_atom": 105}, "notes_on_the_results": {"notes": ["By their coarse meshes of k-points, the list's energies can be several meV off.", "Spins are opposed in all of the Co–Co pairs at 4.89 Å and in half at 5.13 Å. The spins form (110) layers 1.4 to 2.3 Å apart, two up and two down.", "This is the lowest state found from 11 collinear starts. The list's distances and energies, per Co, are from rougher runs with fewer k-points, on the structure relaxed from parallel spins. With the full k-points, and relaxed only where that promised a gain, this state lies 38 meV per Co below parallel spins. Relaxing this order promised next to no gain, so its structure is the one to which the parallel start relaxed. The list leaves out further states, from −14.3 up.", "The electrons with a U may settle in several states, and this is the lowest that a search found in this cell."]}}